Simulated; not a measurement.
{"property": "how strain changes a hop's barrier", "host": "zircon-type HfSiO4", "formula": "HfSiO4", "defect": "an interstitial Ru", "symbol": "Ru_i", "method": "Plane-wave PAW DFT, in a supercell of 180 sites with one k-point away from Γ, Gaussian smearing of 0.01 eV and no symmetry, at 0 K and without vibrations, dispersion or spin–orbit coupling. The starts are the lowest form and the highest saddle of the lowest path for long-range travel that a search with elastic bands had found in r²SCAN, without strain and with an older build. r²SCAN relaxed the atoms to 0.005 eV/Å without strain, and to 0.01 at each strain of the series. The saddle, to twice those forces, came from a minimum-mode search that tested its curvature and order once but not its ends, and was mostly followed by relaxations across that mode and our own Newton steps along it. HSE06 and PBEsol each moved the atoms again, without strain. Each method has its own lattice and elastic constants, and its cutoff's middle is 570 eV in r²SCAN, 510 eV in HSE06 and 510 eV in PBEsol. Each relaxed cell was searched for lower electronic states, with an open shell's net spin held. A strained one starts from the unstrained structure and magnetic order, so another form may come lower under strain. Dipoles come from the stress less the perfect supercell's, averaged over the defect's own symmetry. Charged formation energies have Kumagai and Oba's correction, with r²SCAN's static permittivity and its slope in the strain. Their dipoles take the band edge's own slope, in place of the program's estimated offset. A barrier is a plain difference of energies.", "known_error": "This kind missed its check against measurements. The main methods missed five measured migration volumes, all small, by 93% of their mean size on average. Only one was in a host with a gap, germanium, where r²SCAN has the right sign but over twice the size. No saddle's anisotropy was checked. A migration volume can depend on the supercell's size, mostly in oxides and Ge. In r²SCAN a larger supercell changed 13 of 77 migration volumes by over 10% and 0.5 Å³, with a median of 19% among those. Ten of them were among the 32 in oxides, and two among the five in Ge.", "definitions": "Strain and stress are positive in tension. The conventional cell's a lies along x and its b in the plane of x and y, and tensors are listed as xx, yy, zz, yz, xz and xy. The elastic dipole is minus the formation energy's slope in the strain, with the atoms' chemical potentials fixed. The relaxation volume is that energy's slope in the pressure, where 1 Å³ is 6.24 meV/GPa. It's the crystal's change of volume at a fixed number of sites. An atom's listed neighbours are only its nearest, and may leave out bonds that are over about a tenth longer. A charged defect's values depend on where its electrons go, and have the Fermi level tied to the valence band's top unless they name the conduction band. Where a strain splits either edge, dipoles and slopes take its mean. The barrier is the saddle's energy over the lowest form's, which needn't lie beside it, and leaves out the defect's formation. The migration dipole is the saddle's less the mean over the lowest form's orientations, and a positive migration volume means that pressure raises the barrier. Under biaxial strain the crystal is a film on the named plane with a free face, and under uniaxial stress a bar along the named direction with free sides, both by linear elasticity. Slopes are for the printed orientation under each equivalent plane or direction. The series takes at each sign the one that lowers the energy most, as if the defect could turn, and does so for the form and the saddle separately, so it gives the easiest copy of this hop, which needn't be enough for long-range travel. The barrier's slopes hold only while a strain splits the lowest form's orientations by less than kT.", "notes": ["By the search, a change of spin on the way could lower the barrier.", "This charge needn't be the stable one at a given Fermi level.", "Without strain, one such path runs only along one line, or any equivalent one, and the search found none as low that spreads further.", "All the methods share a supercell and k-point that needn't have the host's symmetry. Where an unpaired electron has nearly equal orbitals to choose from, that can pick one or turn the dipole."], "host_crystal": {"space_group": "I4_1/amd", "a_b_c_Å": {"r²SCAN": [6.581, 6.581, 5.971], "HSE06": [6.591, 6.591, 5.958], "PBEsol": [6.582, 6.582, 5.965]}, "volume_per_atom_Å3": {"r²SCAN": 10.78, "HSE06": 10.78, "PBEsol": 10.77}, "bulk_modulus_GPa": {"r²SCAN": 235, "HSE06": 231, "PBEsol": 226}, "elastic_constants_in_r²SCAN_GPa": {"C11": 448, "C12": 69, "C13": 156, "C33": 501, "C44": 117, "C66": 53}, "band_gap_eV": {"r²SCAN": 5.99, "HSE06": 7.24, "PBEsol": 5.37}, "gap_under_pressure_meV_per_GPa": {"r²SCAN": 24.8, "HSE06": 24.6, "PBEsol": 22.8}}, "lowest_form": {"charge": 1, "net_spin_μB": 1, "structure_in_r²SCAN": {"point_group_within_0.04_Å": "1", "in_words": "One Ru lies between the sites, with 4 O at 2.05 to 2.18 Å, 1 O at 2.34 Å, 2 Si at 2.45 to 2.49 Å and 2 Hf at 2.68 to 2.74 Å. The host's other largest moves are O by 0.40 Å and O by 0.36 Å. The largest moments, in μB, are 0.76 on Ru.", "nearest_atoms_Å": ["Ru 0.00 0.00 0.00", "O 2.02 -0.25 0.25", "O -2.02 -0.25 -0.35", "O -0.45 -1.41 1.59", "O 0.40 1.76 -1.23", "O -0.45 1.99 1.14", "Si 1.73 -1.52 -0.83", "Si -1.83 -1.54 0.68", "Hf 1.72 1.93 0.73", "Hf -1.76 1.92 -0.83"]}, "Bader_charges_and_volumes_in_r²SCAN": "Ru +0.59 e and 13.7 Å³; the perfect host's Hf +2.81 e and 9.4 Å³; the perfect host's O -1.53 e and 13.1 Å³; the perfect host's Si +3.32 e and 2.8 Å³", "elastic_dipole_eV": {"r²SCAN": [18.0, 11.5, 9.9, 2.9, -0.8, -0.4], "HSE06": [17.6, 10.9, 9.4, 2.8, -0.9, -0.5], "PBEsol": [16.0, 9.8, 9.4, 3.0, -0.4, -0.2]}, "relaxation_volume_Å3": {"r²SCAN": 9.3, "HSE06": 9.1, "PBEsol": 8.6}, "relaxation_volume_with_the_Fermi_level_at_the_conduction_band_Å3": {"r²SCAN": 13.3, "HSE06": 13.1, "PBEsol": 12.2}}, "saddle": {"charge": 1, "net_spin_μB": 1, "structure_in_r²SCAN": {"point_group_within_0.04_Å": "2", "in_words": "One Ru lies between the sites, with 4 O at 2.12 to 2.13 Å, 1 Si at 2.49 Å, 2 O at 2.51 Å, 1 Hf at 2.60 Å and 2 Hf at 2.87 to 2.88 Å. The host's other largest moves are O by 0.36 Å and O by 0.36 Å. The largest moments, in μB, are 0.83 on Ru.", "nearest_atoms_Å": ["Ru 0.00 0.00 0.00", "O 0.45 1.80 -1.03", "O 0.43 -2.04 -0.43", "O 1.80 0.45 1.04", "O -2.04 0.45 0.43", "Si 1.76 1.76 0.01", "O -1.64 -0.48 -1.84", "O -0.48 -1.63 1.84", "Hf -1.85 -1.84 0.00", "Hf 1.68 -1.77 1.51", "Hf -1.78 1.69 -1.50"]}, "Bader_charges_and_volumes_in_r²SCAN": "Ru +0.64 e and 14.0 Å³", "elastic_dipole_eV": {"r²SCAN": [19.2, 19.2, 8.4, 1.4, -1.4, -0.1], "HSE06": [18.5, 18.5, 7.9, 1.2, -1.2, -0.3], "PBEsol": [15.6, 15.6, 7.1, 0.7, -0.7, -0.2]}, "relaxation_volume_Å3": {"r²SCAN": 11.4, "HSE06": 11.2, "PBEsol": 9.7}, "relaxation_volume_with_the_Fermi_level_at_the_conduction_band_Å3": {"r²SCAN": 15.4, "HSE06": 15.2, "PBEsol": 13.3}}, "hop": {"largest_moves_between_its_ends": "Ru by (0.2, 0.0, -1.4) Å", "barrier_eV": {"r²SCAN": 1.36, "HSE06": 1.38, "PBEsol": 1.31}, "migration_dipole_eV": {"r²SCAN": [4.5, 4.5, -1.5, 1.4, -1.4, -0.1], "HSE06": [4.3, 4.3, -1.5, 1.2, -1.2, -0.3], "PBEsol": [2.7, 2.7, -2.3, 0.7, -0.7, -0.2]}, "migration_volume_Å3": {"r²SCAN": 2.1, "HSE06": 2.1, "PBEsol": 1.1}, "slopes_of_the_barrier": {"meV_per_%_of_biaxial_strain": {"(0 0 1)": {"r²SCAN": -100, "HSE06": -94, "PBEsol": -68}}, "meV_per_%_of_strain_under_uniaxial_stress": {"[1 0 0], [0 1 0]": {"r²SCAN": -47, "HSE06": -45, "PBEsol": -32}}}, "classical_rates_with_an_assumed_prefactor_of_1e13_per_s": {"at_400_°C": {"log10_of_hops_per_s": {"r²SCAN": 2.9, "HSE06": 2.7, "PBEsol": 3.2}, "factor_at_1_GPa_of_pressure": {"r²SCAN": 0.79, "HSE06": 0.8, "PBEsol": 0.89}, "range_of_the_methods_in_decades": 0.5}}}, "agreement_of_the_methods": "Each of the defect's volumes and slopes has 3 methods. Of the 7 that aren't close to zero, they agree on every sign, and their range is a median 15% of the largest size.", "series_in_r²SCAN": {"hydrostatic_pressure": {"volume_change_%": [-1.5, 0.0, 1.5], "pressure_GPa": [3.67, 0.0, -3.39], "lowest_form": {"mean_distance_from_Ru_to_its_4_nearest_O_Å": [2.114, 2.119, 2.124]}, "saddle": {"mean_distance_from_Ru_to_its_4_nearest_O_Å": [2.124, 2.13, 2.135]}, "barrier_eV": [1.4, 1.355, 1.306]}, "biaxial_strain_on_(0 0 1)": {"strain_%": [-2.0, -1.0, 0.0, 1.0, 2.0], "stress_GPa": [-9.27, -4.41, 0.0, 3.98, 7.53], "volume_change_per_unit_strain": 1.38, "lowest_form": {"mean_distance_from_Ru_to_its_4_nearest_O_Å": [2.106, 2.113, 2.119, 2.125, 2.132]}, "saddle": {"mean_distance_from_Ru_to_its_4_nearest_O_Å": [2.113, 2.121, 2.13, 2.14, 2.152]}, "barrier_eV": [1.53, 1.449, 1.355, 1.249, 1.129]}, "uniaxial_stress_along_[1 0 0]_unless_another_is_named": {"strain_%": [-1.0, 0.0, 1.0], "stress_GPa": [-4.13, 0.0, 3.83], "volume_change_per_unit_strain": 0.65, "lowest_form": {"direction": ["[0 1 0]", null, "[1 0 0]"], "mean_distance_from_Ru_to_its_4_nearest_O_Å": [2.117, 2.119, 2.123]}, "saddle": {"mean_distance_from_Ru_to_its_4_nearest_O_Å": [2.126, 2.13, 2.135]}, "barrier_eV": [1.43, 1.355, 1.335]}}, "run_times": ["r²SCAN relaxation and search for lower states of the perfect supercell, in the DFT code (180 atoms): 201 s on 16 vCPUs (AMD EPYC).", "r²SCAN relaxation and search for lower states, in the DFT code (181 atoms): 378 s on 16 vCPUs (AMD EPYC 9755).", "r²SCAN relaxations and searches for lower states under strain of the perfect supercell, in the DFT code, 4 runs (180 atoms): 239 to 641 s each on 16 vCPUs (AMD EPYC).", "r²SCAN relaxations and searches for lower states under strain, in the DFT code (181 atoms): 2,498 s on 16 vCPUs (Intel Xeon 6975P-C).", "r²SCAN saddle search and search for lower states, in the DFT code (181 atoms): 8,238 s on 16 vCPUs (Intel Xeon Platinum 8175M).", "r²SCAN saddle searches and searches for lower states under strain, in the DFT code (181 atoms): 10,856 s on 16 vCPUs (Intel Xeon Platinum 8175M).", "HSE06 relaxation and search for lower states of the perfect supercell, in the DFT code (180 atoms): 38 s on one H200.", "HSE06 relaxation and search for lower states, in the DFT code (181 atoms): 48 s on one H100.", "HSE06 saddle search and search for lower states, in the DFT code (181 atoms): 83 s on one H100.", "PBEsol relaxation and search for lower states of the perfect supercell, in the DFT code (180 atoms): 111 s on 8 vCPUs (AMD EPYC).", "PBEsol relaxation and search for lower states, in the DFT code (181 atoms): 337 s on 8 vCPUs (AMD EPYC 9755).", "PBEsol saddle search and search for lower states, in the DFT code (181 atoms): 3,178 s on 8 vCPUs (AMD EPYC 9755)."]}